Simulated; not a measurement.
{"formula": "Fe7B3", "space_group": "P6_3mc", "property": "magnetocrystalline anisotropy and orbital moments", "method": {"name": "r²SCAN with spin–orbit coupling, in the projected form, by second variation, summed by tetrahedra, without the spins' canting", "program": "dft", "known_error": "On 20 ferromagnetic metals in our tests, given their measured structures and orders, it had the measured easy direction for 16 and the anisotropy constant within a factor of two for 10, but another order can reverse its sign. r²SCAN has no unique form for spins that can tilt. On 60 random magnets with small cells, in the DFT code but with smearing, older PAW data and coarser k-meshes, the spin–orbit part in its multicollinear form, which we trust less, differed from the projected form's by a median of 21%, and had the other sign for 6."}, "notes": ["Spin–orbit coupling is added to the collinear state by second variation. In r²SCAN the spin moments within atomic spheres are Fe1 2.30, Fe2 2.33, Fe3 2.52, B −0.20 μB.", "The anisotropy is for 0 K, and includes the dipolar energy. We haven't tested the orbital moments against measurements.", "An element's sites are numbered as they come in the structure.", "The remaining notes are on the crystal's structure and ground state.", "r²SCAN puts the magnetic metals Cr, Fe and Co too low in energy beside many of their compounds, so one that has been made can seem unstable, most of all where that element is among its competing phases.", "r²SCAN can give a metal moments that are too large, or that the real one lacks, and can choose the wrong order."], "structure": {"cell": {"a": 7.194, "c": 4.269}, "sites": [["Fe", "2b", "1/3", "2/3", 0], ["Fe", "6c", 0.1269, 0.8731, 0.232], ["Fe", "6c", 0.4574, 0.5426, 0.4878], ["B", "6c", 0.1873, 0.8127, 0.7801]], "relaxed_in": "r²SCAN", "starting_structure": "a guess, made by putting other elements into another crystal's structure, and relaxing or resizing it with learned potentials"}, "values": {"anisotropy_constant_MJ_per_m3": -1.66, "anisotropy_energy_meV_per_magnetic_atom": -0.14, "easy_plane_at_right_angles_to": "c", "direction_is_clear_of_the_k_point_error": true, "field_that_turns_it_out_of_the_plane_T": 2.1, "spin_magnetisation_T": 1.96, "orbital_moments_μB": {"spins along c": {"Fe1": 0.052, "Fe2": 0.052, "Fe3": 0.047, "B": -0.002}, "spins along a": {"Fe1": 0.056, "Fe2": 0.057, "Fe3": 0.057, "B": -0.002}}}, "ground_state": {"method": "r²SCAN", "program": "dft", "energy_above_hull_meV_per_atom": 67, "magnetic_order": "ferromagnetic"}, "notes_on_the_results": {"notes": ["The spins lie in the plane at right angles to c. Along c they cost 0.141 meV per magnetic atom more, so K = −1.66 MJ/m³, to within about 0.02 from the k-points and how they are summed.", "In meV per magnetic atom, the energy along a less that along c is made of −0.149 from spin–orbit coupling in second variation with smearing, +0.003 from removing the smearing and +0.006 from the dipolar fields between the atoms (without a sample's shape). Half the change in each element's spin–orbit energy is Fe −0.147, B +0.000. That splits what two elements cause together equally between them, and would add up to the first part if second order were exact.", "Orbital moments are means over a site's atoms, projected on orthogonalised (Löwdin) atomic orbitals, in second variation, and positive where parallel to the atom's spin.", "As a magnet it has no easy axis, and so no magnetic hardness.", "The dipolar part is summed over the spin density of the run without spin–orbit coupling. It leaves out each atom's field on itself, taking an atom to be all the points that lie nearest to it. With touching spheres as the atoms, it would be +0.005 meV per magnetic atom, in place of +0.006.", "In its projected form, r²SCAN sees the spin density only along the direction that is being tested, so a tilt of the spins away from that direction has no exchange field. Symmetry lets the spins cant when they lie along some of these directions. The projected form leaves out the energy of that canting, which can exceed the whole anisotropy, and reverse its sign.", "The finest k-mesh has 1,944 points. The directions' energies are summed on it by tetrahedra, which have no smearing but converge more slowly with the k-mesh. The density, the spin and orbital moments and the elements' shares have a Gaussian smearing of 0.1 eV. The PAW data and the cutoff, of 561 eV, are the defaults of the DFT code."]}, "run_times": {"this_property": ["r²SCAN single point (20 atoms, 243 k-points, spin-polarised): 74 s on 4 vCPUs (Intel Xeon).", "NumPy and SciPy, dipolar sum over the spin density: 20 s on 4 vCPUs (Intel Xeon).", "r²SCAN single point with force-theorem magnetic anisotropy, continued from the converged state (20 atoms, 243 k-points, 1,944-point k-mesh for the non-self-consistent bands, spin-polarised): 21 min on 4 vCPUs (Intel Xeon).", "Together these used 90 vCPU-minutes."]}}